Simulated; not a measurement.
{"formula": "Sr10MgRu4O20", "space_group": "I4/m", "property": "refractive index and optical absorption", "method": {"name": "r²SCAN by independent particles, moved to HSE06's gap, without excitons, local fields, phonons or spin–orbit coupling", "program": "dft", "known_error": "We have no test on magnets, and in our tests on 54 other crystals with direct gaps over 1.2 eV, it missed the refractive index measured below the gap by 3% on average."}, "notes": ["The onsets share the error of HSE06's gap. In our one test on a magnet of a 4d or 5d metal HSE06's gap was about 2 eV wider than the measured one, and in 44 magnetic insulators of 3d metals it missed by 0.7 eV on average.", "Coordinates of k are in the reciprocal axes of the conventional cell.", "The remaining notes are on the crystal's structure and ground state.", "r²SCAN can choose the wrong magnetic order, or give one to a crystal that really has none."], "caution": "Some of these results are doubtful; see the notes after them.", "structure": {"cell": {"a": 8.677, "c": 12.734}, "sites": [["Sr", "4e", 0, 0, 0.3535], ["Sr", "16i", 0.0971, 0.2926, 0.1468], ["Mg", "2a", 0, 0, 0], ["Ru", "8h", 0.199, 0.6006, 0], ["O", "4c", 0, 0.5, 0], ["O", "4e", 0, 0, 0.1662], ["O", "8h", 0.1009, 0.7923, 0], ["O", "8h", 0.2988, 0.3991, 0], ["O", "16i", 0.1016, 0.2988, 0.3399]], "relaxed_in": "r²SCAN", "starting_structure": "a guess, made by putting other elements into another crystal's structure, and relaxing or resizing it with learned potentials"}, "values": {"refractive_index_at_long_wavelengths": 2.73, "electronic_permittivity": 7.45, "refractive_index_at_589_nm": 1.84, "refractive_index_at_589_nm_by_polarisation": {"across c": 1.85, "along c": 2.32}, "birefringence_at_long_wavelengths": 0.705, "birefringence_at_589_nm": 0.477, "abbe_number": null, "onset_of_direct_absorption_at_1_per_μm_eV": 1.16, "onset_above_band_gap_eV": 0.12, "onset_of_direct_absorption_at_10_per_μm_eV": 1.2, "direct_absorption_at_589_nm_per_μm": 27, "efficiency_of_an_ideal_solar_cell_0.5_μm_thick_by_direct_absorption_percent": 23.7}, "ground_state": {"method": "r²SCAN", "program": "dft", "energy_above_hull_meV_per_atom": 0, "magnetic_order": "antiferromagnetic"}, "notes_on_the_results": {"notes": ["Every transition is moved up by 0.59 eV, which makes the least direct gap 1.05 eV, as in HSE06. That is also its band gap. The calculated cell is nearly 5 copies of a smaller one, whose bands it folds together, so the least direct gap here may be an indirect gap of that smaller cell.", "The transition across r²SCAN's least direct gap, at a point near k = (0.28, 0.33, 0.06) in this cell's folded zone, is forbidden or nearly so: its Kane energy 2|p|²/m is under 0.01 eV. No transition at that point up to 3.0 eV higher has a mean Kane energy of 1 eV.", "Some polarisation reaches 1 per μm at 1.16 eV, and at 1.30 eV all of them do, a spread of 0.14 eV. By axis, it is first reached at 1.16 eV across c and 1.30 eV along c.", "Up to 8 eV, the mean ε₂, smoothed by 0.1 eV, has 5 peaks, of which the lowest in energy and the most prominent are 12 at 1.3 eV, 5.8 at 2.0 eV, 3.5 at 3.9 eV and 5.7 at 7.2 eV.", "Light of 589 nm lies above the direct gap, so the index there is the real part of a complex one, which we haven't tested and which can change fast with the wavelength. The mean index doesn't rise from 656 nm to 486, where it is 3.12 and 1.91, so it has no Abbe number.", "Sunlight (AM1.5G) offers 45.8 mA/cm² above the band gap of 1.05 eV, of which a film 500 nm thick on a mirror, with no reflection at its front, absorbs 34.4. With only the radiative loss of a perfect absorber with that gap, a film's efficiency would be 23.7%. That is as uncertain as the absorption near the edge.", "The shift exceeds the gap that it corrects, so the strength of the absorption near the edge is uncertain. Where that absorption is strong, the index is uncertain too, even at long wavelengths. In a magnet one shift for all transitions is crude, and those within an ion's own shell, which colour many such crystals, are missing.", "HSE06 can hold up moments and open a false gap in a compound of a 4d or 5d metal that is really a metal, as many ruthenates and molybdates are.", "The remaining notes are on the crystal's structure and ground state.", "Against the structure on which the magnetic orders were first compared, the lowest one's relaxation strains the crystal by up to 1.1%.", "Without a U, the gap in r²SCAN of a compound with moments on an open d shell can be several times too narrow.", "The ground state leaves out spin–orbit coupling, which is strong on Ru, and can change or remove the moments, and with them the order and any gap."]}, "run_times": {"this_property": ["HSE06 single point with band energies (35 atoms, 16 k-points, bands at 8 k-points, spin-polarised): 2.2 min on 16 vCPUs (AMD EPYC).", "r²SCAN single point with independent-particle optics, 2 runs (35 atoms, 75 k-points, spin-polarised): 86 s (1 k-point for the optics, 110 empty bands) and 65 min (173 empty bands, k·p interpolation between the k-points) on 16 vCPUs (AMD EPYC).", "Together these used 18 vCPU-hours."]}}